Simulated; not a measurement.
{"formula": "In2Ga3Sn", "space_group": "C2/c", "property": "optical response and colour of a metal", "method": {"name": "r²SCAN", "program": "dft", "known_error": "In our tests on 21 metals, its reflectance near 633 nm missed the measured one by 4 percentage points in the median, but by 19 to 28 in copper, TiN and AuAl₂, and in an earlier test by 38 in VN."}, "notes": ["The spectrum is that of independent particles, without local fields or spin–orbit coupling. The free electrons' damping isn't calculated, but taken as 0.1 eV. The transitions between bands are smeared by 0.1 eV, and their lifetimes, which would smooth peaks and dips, are left out.", "A reflectance is a flat surface's at normal incidence, and the colour is that of its mirror reflection in daylight. They and ε are means over polarisations. The film is free-standing and has that mean ε, and the sunlight is AM1.5G. The sphere is far smaller than the wavelength, and a value for a range is a mean over photon energy.", "The lowest plasmon is taken as the first energy at which ε₁ rises through zero with an ε₂ under 2, or under 5 if that zero is sharp. The strongest peak of energy loss can lie far higher. Over 8 eV ε₁ often grazes zero, so the plasmon can be many eV wide, and another zero could have counted. Its energy hasn't been tested against measurement.", "The remaining notes are on the crystal's structure and ground state.", "r²SCAN puts grey tin, the reference for Sn, about 0.1 eV per atom too far below white tin, the metal (against the real difference in Mehl et al., arXiv:2010.07168). So a metal's formation energy can be about 0.1 eV too high for each Sn atom, as our fit to measured intermetallics also finds, with a wide scatter. That changes its energy above the hull only where elemental Sn is a competing phase."], "caution": "The crystal's structure or ground state is in some doubt; see the notes after the results.", "structure": {"cell": {"a": 5.711, "b": 9.522, "c": 10.449, "beta": 106.41}, "sites": [["In", "8f", 0.0813, 0.113, 0.4057], ["Ga", "4e", 0, 0.8279, 0.25], ["Ga", "8f", 0.1014, 0.3651, 0.9574], ["Sn", "4e", 0, 0.4127, 0.25]], "relaxed_in": "r²SCAN", "starting_structure": "a calculated one from the Alexandria database"}, "values": {"unscreened_plasma_energy_of_free_electrons_eV": 8.21, "least_unscreened_plasma_energy_over_polarisations_eV": 7.61, "polarisation_of_plasmon_and_onset": "in the direction in which the crystal conducts best", "lowest_plasmon_eV": 12.51, "interband_onset_eV": null, "reflectance_percent": {"450 nm": 88, "550 nm": 87, "633 nm": 86, "650 nm": 86}, "permittivity_at_633_nm": {"ε1": -41, "ε2": 24}, "interband_ε2": {"0.5 eV": 249, "0.75 eV": 109, "1 eV": 61, "1.25 eV": 40, "1.5 eV": 33, "2 eV": 22, "3 eV": 6.6, "5 eV": 1.3}, "plasmonic_quality_−ε1/ε2_at_633_nm": 1.7, "colour_CIELAB": {"L*": 95, "a*": 0, "b*": -1, "C*": 1}, "sunlight_absorbed_by_an_opaque_piece_percent": 11, "daylight_through_a_10_nm_film_percent": 11, "width_of_hyperbolic_range_eV": 0.0, "absorption_of_a_small_sphere_in_water_um2_per_um3": {"400 to 700 nm": 3.9, "700 to 1350 nm": 1.1}, "mean_interband_ε2_from_800_to_2500_nm": 82}, "ground_state": {"method": "r²SCAN", "program": "dft", "energy_above_hull_meV_per_atom": 125, "magnetic_order": "none"}, "notes_on_the_results": {"notes": ["The free electrons' plasma energy is 8.21 eV (8.5 along b, 8.4 at 4° from a and 7.6 nearly perpendicular to the ab plane). The plasmon is given for light polarised in the direction in which the crystal conducts best. With the transitions between bands, the lowest plasmon lies at 12.51 eV, where that polarisation's ε₁ rises through zero and ε₂, with the free electrons' part, is 0.11.", "For light polarised in the direction in which the crystal conducts best, the ε₂ of the transitions between bands is already over 1 at 0.3 eV, the lowest energy that is looked at, so no onset is given. A clear window, in which it stays under 1 just above the plasmon, is looked for only where the plasmon lies under 5 eV.", "At 633 nm, depending on the polarisation, the reflectance runs from 83 to 89%, a contrast of 6 points.", "The absorption of a small sphere of it in water has no strong, clear peak between 0.5 and 5 eV, but rises to 50 μm² per μm³ by 5 eV. The sphere's plasmon needs ε₁ near −3.5 and a small ε₂.", "The remaining notes are on the crystal's structure and ground state.", "Started from a learned potential's guess instead, DFT relaxes the crystal into another form, with space group C2/c and 22.68 Å³ per atom, which is 42 meV per atom lower, and which the energy above the hull doesn't count."]}, "run_times": {"this_property": ["r²SCAN single point with independent-particle optics (12 atoms, 252 k-points, 160 bands, k·p interpolation between the k-points): 76 s on 16 vCPUs (AMD EPYC)."]}}